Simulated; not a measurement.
{"formula": "CaBi6O4(AsO4)4", "space_group": "P-1", "property": "refractive index and optical absorption", "method": {"name": "r²SCAN with spin–orbit coupling, by independent particles, with the shift that would give HSE06's gap without the coupling, and without excitons, local fields or phonons", "program": "dft", "known_error": "In our tests it missed 15 measured gaps of compounds of Tl, Pb or Bi by 0.4 eV on average, mostly too low, and eight refractive indices were 4% too high."}, "notes": ["Each transition is smeared by 0.1 eV, which limits how well an onset is placed.", "The remaining notes are on the crystal's structure and ground state.", "With spin–orbit coupling a gap in r²SCAN is usually too narrow, so it needn't be nearer the real one than the gap without."], "caution": "The crystal's structure or ground state is in some doubt; see the notes after the results.", "structure": {"cell": {"a": 7.041, "b": 7.802, "c": 9.405, "alpha": 106.42, "beta": 94.59, "gamma": 112.38}, "sites": [["Ca", "1a", 0, 0, 0], ["Bi", "2i", 0.1939, 0.7103, 0.6722], ["Bi", "2i", 0.3428, 0.131, 0.5168], ["Bi", "2i", 0.4308, 0.7921, 0.0769], ["As", "2i", 0.0522, 0.2696, 0.763], ["As", "2i", 0.34, 0.3892, 0.2536], ["O", "2i", 0.0659, 0.8077, 0.4224], ["O", "2i", 0.1058, 0.2267, 0.2669], ["O", "2i", 0.1141, 0.831, 0.1335], ["O", "2i", 0.1565, 0.5185, 0.8346], ["O", "2i", 0.2396, 0.1817, 0.7572], ["O", "2i", 0.3295, 0.9084, 0.8966], ["O", "2i", 0.3401, 0.2985, 0.0675], ["O", "2i", 0.3524, 0.6192, 0.3065], ["O", "2i", 0.4504, 0.9711, 0.6335], ["O", "2i", 0.4601, 0.6123, 0.6351]], "relaxed_in": "r²SCAN", "starting_structure": "a guess, made by putting other elements into another crystal's structure, and relaxing or resizing it with learned potentials"}, "values": {"refractive_index_at_long_wavelengths": 2.11, "electronic_permittivity": 4.43, "refractive_index_at_589_nm": 2.17, "refractive_index_at_589_nm_by_polarisation": {"at 23° from b": 2.14, "at 63° from a": 2.18, "at 37° from c": 2.2}, "birefringence_at_long_wavelengths": 0.05, "birefringence_at_589_nm": 0.059, "abbe_number": 23, "onset_of_direct_absorption_at_1_per_μm_eV": 4.35, "onset_above_band_gap_eV": 0.08, "onset_of_direct_absorption_at_10_per_μm_eV": 4.55, "direct_absorption_at_589_nm_per_μm": 0, "efficiency_of_an_ideal_solar_cell_0.5_μm_thick_by_direct_absorption_percent": 0.0}, "ground_state": {"method": "r²SCAN", "program": "dft", "energy_above_hull_meV_per_atom": 0, "magnetic_order": "none"}, "notes_on_the_results": {"notes": ["Every transition is moved up by 0.81 eV, which without the coupling would make the least direct gap 4.82 eV, as in HSE06. The coupling narrows r²SCAN's least direct gap by 0.47 eV, to 3.54 eV, which the shift makes 4.35 eV. It narrows r²SCAN's band gap by 0.49 eV, and the same change turns the 4.75 eV in HSE06 into 4.26 eV.", "The polarisations' onsets lie close together: their spread, from where one reaches 1 per μm to where all do, is 0.01 eV.", "Up to 11 eV, the mean ε₂, smoothed by 0.1 eV, has peaks of 5.3 at 5.7 eV and 5.1 at 6.6 eV.", "Without the coupling, by the same functional and shift, absorption would reach 1 per μm at 4.83 eV, which is 0.08 eV above its band gap of 4.75 eV; the index at 589 nm would be 2.12; the Abbe number would be 27.9; a film's efficiency would be 0.0%.", "The remaining notes are on the crystal's structure and ground state.", "The ground state's band edges weren't searched for again with spin–orbit coupling, so its gap with that may be too wide.", "Without spin–orbit coupling, a wide gap in r²SCAN of an oxide of Bi is typically within about 10% of the measured edge of absorption."]}, "run_times": {"this_property": ["r²SCAN single point (31 atoms, 24 k-points): 11 s on 16 vCPUs (AMD EPYC).", "HSE06 single point with band energies (31 atoms, 18 k-points, bands at 12 k-points): 46 s on 16 vCPUs (AMD EPYC).", "r²SCAN+SOC single point with band energies (31 atoms, 24 k-points, with a search for the band edges over many further k-points): 37 s on 16 vCPUs (AMD EPYC).", "r²SCAN+SOC single point with independent-particle optics (31 atoms, 36 k-points, 288-point k-mesh for the optics, 480 bands): 16 min on 16 vCPUs (AMD EPYC).", "r²SCAN single point with independent-particle optics, 2 runs (31 atoms, 240 bands): 56 s (48 k-points, k·p interpolation between the k-points) and 1.9 min (36 k-points, 288-point k-mesh for the optics) on 16 vCPUs (AMD EPYC).", "Together these used 5.5 vCPU-hours."]}}